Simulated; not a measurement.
{"formula": "CaLaMg", "space_group": "P4/nmm", "property": "Bader charges", "method": {"name": "r²SCAN, with Bader's analysis of the density", "program": "our DFT code", "known_error": "In our tests on over 100 crystals, our DFT code's and VASP's mean charges of an element differed by 0.01 e in the median, and by about 0.3 e at most, in perchlorates, where our DFT code's match a calculation with all the electrons."}, "notes": ["A Bader charge is not an oxidation state: in a salt it's usually smaller, and in an alloy it also counts how the atoms share the space.", "Our own script averages the atoms' charges, and gives any maximum of the density on a bond between two like atoms of a non-metal or metalloid to those atoms.", "Electrons between the atoms, as in an electride, count as an atom's unless the density has a maximum there."], "caution": "The crystal's structure or ground state is in some doubt; see the notes after the results.", "structure": {"origin_choice": 2, "cell": {"a": 3.976, "c": 13.065}, "sites": [["Ca", "2c", 0.25, 0.25, 0.1052], ["La", "2c", 0.25, 0.25, 0.4074], ["Mg", "2c", 0.25, 0.25, 0.7448]], "relaxed_in": "r²SCAN", "starting_structure": "a calculated one from the Alexandria database"}, "values": {"mean_charges_e": {"Ca": 1.04, "La": 0.33, "Mg": -1.37}, "mean_basin_volumes_Å3": {"Ca": 22.4, "La": 35.5, "Mg": 45.3}}, "ground_state": {"method": "r²SCAN", "program": "our DFT code", "energy_above_hull_meV_per_atom": 25, "magnetic_order": "ferromagnetic", "kind_of_order_is_decided_in_this_method": false}, "notes_on_the_results": {"notes": ["The remaining notes are on the crystal's structure and ground state.", "The magnetic order is undecided, since the lowest states are too close to rank with confidence. DFT often gives a metal weak moments that the real one lacks, so this one's may not be real."]}, "run_times": {"this_property": ["Our DFT code, r²SCAN single point with Bader charges, 2 runs (6 atoms, 484 k-points, spin-polarised): 44 to 45 s each on 4 vCPUs (AMD EPYC)."]}}